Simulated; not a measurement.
{"formula": "Cu3Ag", "space_group": "P-1", "property": "orbital make-up of the electronic states", "method": {"name": "r²SCAN, with Löwdin's projections of the states", "program": "our DFT code", "known_error": "In our tests on 61 crystals, our DFT code and VASP agreed within 0.05 eV on a centre and 1 point on a share nine times in ten, but another choice of orbitals often changes a share by 10 to 60% of itself, and typically moves a centre by 0.1 eV, or by 0.3 for an early metal's d and 0.7 for a metal's p."}, "notes": ["Our DFT code projects the states on free atoms' orbitals, made orthogonal by Löwdin's method, and our own script averages over energy, so counts and shares are approximate.", "A shell's centre is the mean energy of the middle 80% of its filled states, over all its element's atoms, and its marks are the means around their 10% and 90% points. Its count includes its share of the bonds, so a formally empty shell has one too.", "Energies are from the Fermi level, and states are counted down to −12 eV. A shell may have gaps between its marks, so its centre is a mean and needn't be a level. Weight in a distant band can pull a mark far out, and the centre too.", "Densities of states are of both spins, and are converged to about 5%, except beside narrow peaks and in dips. Those at the Fermi level are averaged over about 0.1 eV, so beside a steep edge they take in its tail."], "caution": "Some of these results are doubtful; see the notes after them.", "values": {"filled_shells": {"Cu 3d": {"electrons_per_atom": 9.8, "centre_eV": -2.82, "lower_mark_eV": -4.3, "upper_mark_eV": -1.8}, "Ag 4d": {"electrons_per_atom": 9.8, "centre_eV": -5.33, "lower_mark_eV": -6.4, "upper_mark_eV": -3.0}}, "states_at_the_fermi_level_per_eV_per_atom": 0.28, "mean_states_per_eV_per_atom_in_ranges_from_the_fermi_level": {"−1.5 to 0 eV": 0.31, "−0.3 to 0 eV": 0.27, "0 to 0.3 eV": 0.29, "0 to 1.5 eV": 0.26}, "shares_at_the_fermi_level_percent": {"Cu 3d": 25, "Ag 4d": 5, "the rest": 71}, "states_at_the_fermi_level_per_eV_per_atom_of_its_element": {"Cu 3d": 0.092, "Ag 4d": 0.05}}, "structure": {"cell": {"a": 4.501, "b": 4.593, "c": 5.367, "alpha": 72.51, "beta": 89.7, "gamma": 78.92}, "sites": [["Cu", "2i", 0.1169, 0.2535, 0.2052], ["Cu", "2i", 0.1323, 0.261, 0.6676], ["Cu", "2i", 0.3705, 0.7617, 0.5582], ["Ag", "2i", 0.3582, 0.7543, 0.067]], "relaxed_in": "r²SCAN", "starting_structure": "a calculated one from the Open Quantum Materials Database"}, "ground_state": {"method": "r²SCAN", "program": "our DFT code", "energy_above_hull_meV_per_atom": 93, "magnetic_order": "none"}, "notes_on_the_results": {"notes": ["Within 1.5 eV of the Fermi level the density of states, per eV and atom and averaged over about 0.1 eV, is highest (0.43) at the lower end of that range. Within 1.5 eV of the Fermi level it is lowest (0.23) at +1.45 eV.", "The rest of the states lies in shells that aren't named, such as most elements' outer s, or in no orbital, as between the atoms. At the Fermi level it is so large that the named shells are a poor description. Most metals' empty p shells aren't projected on, so their neighbours' counts and shares take in part of that weight.", "The remaining notes are on the crystal's structure and ground state.", "Another structure of this formula, one from OQMD in space group P4/nmm, lies 35 meV per atom below the crystal."]}, "run_times": {"this_property": ["Our DFT code, r²SCAN single point with density of states (8 atoms, 448 k-points, 2,925-point k-mesh for the density of states): 46 s on 16 vCPUs (AMD EPYC)."]}}